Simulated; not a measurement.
{"formula": "Zr2Co3Pt", "space_group": "R-3m", "property": "magnetic ground state among collinear orders", "method": {"name": "r²SCAN", "program": "dft", "known_error": "On metals of V to Ni other than oxides and halides in our tests, it told rightly whether a magnet has a net moment or is an antiferromagnet in 82 of 96, made strong magnets' net moments 14% too large on average, and gave moments to 13 of 22 that have no magnetic order. Its competing phases and elements may have used any of our builds. Put on one zero, their energies agreed within 0.13 meV per atom in nine of ten, but about one magnetic run in fifty ended in another state."}, "notes": ["The moments are spins alone, and a site's is that within a sphere whose radius is about 0.4 of its atom's shortest bond.", "The values with spin–orbit coupling rest on a further run, with no atom moved and the spins started along c. All the others leave it out.", "Moments that are too large can reverse the polarisation's sign, as they do in iron.", "r²SCAN puts the magnetic metals Cr, Fe and Co too low in energy beside many of their compounds, so one that has been made can seem unstable, most of all where that element is among its competing phases.", "In our tests r²SCAN made most magnetic metals' net moments too large, a few by over half. A weak moment can be several times too large, and even a large one may not be real."], "caution": "Some of these results are doubtful; see the notes after them.", "values": {"magnetic_order": "ferromagnetic", "kind_of_order_is_decided_in_this_method": true, "net_moment_μB_per_formula_unit": 3.53, "magnetisation_T": 0.46, "site_moments_μB": {"Zr": -0.29, "Co": 1.63, "Pt": -0.05}, "spin_polarisation_at_fermi_level_percent": -30, "with_spin_orbit": {"sizes_of_spin_moments_μB": {"Zr": 0.27, "Co": 1.62}, "net_spin_moment_μB_per_formula_unit": 3.54}, "without_it_on_the_same_k_points": {"sizes_of_spin_moments_μB": {"Zr": 0.28, "Co": 1.61}, "net_spin_moment_μB_per_formula_unit": 3.5}, "list_of_orders": [{"order": "parallel spins", "energy_meV_per_magnetic_atom": 0}, {"order": "spins opposed in none of the Co–Co pairs at 2.43 Å and half at 4.64 Å", "energy_meV_per_magnetic_atom": 15.0}, {"order": "spins opposed in none of the Co–Co pairs at 2.43 Å and all at 4.64 Å", "energy_meV_per_magnetic_atom": 41}, {"order": "spins opposed in 1/3 of the Co–Co pairs at 2.43 Å and 1/3 at 4.64 Å", "energy_meV_per_magnetic_atom": 81}]}, "structure": {"cell": {"a": 4.856, "c": 13.283}, "sites": [["Zr", "6c", 0, 0, 0.3871], ["Co", "9d", 0.5, 0, 0.5], ["Pt", "3a", 0, 0, 0]], "relaxed_in": "r²SCAN", "starting_structure": "a calculated one from the Alexandria database"}, "ground_state": {"method": "r²SCAN", "program": "dft", "energy_above_hull_meV_per_atom": 83}, "notes_on_the_results": {"notes": ["By their coarse meshes of k-points, the list's energies can be several meV off.", "The polarisation is averaged over about 0.1 eV, and is negative since it favours the minority spin.", "The opposed moments on Zr are too small to count in the order's name, and over 0.5 μB they would make it ferrimagnetic.", "This is the lowest state found from ten collinear starts. The list's distances and energies, per Co, are from rougher runs with fewer k-points, on the structure relaxed from parallel spins. With the two compared states relaxed and with the full k-points, the best other state of short period (spins opposed in none of the pairs at 2.43 Å and all at 4.64 Å) lies 41 meV per Co higher. An order that turns over less often, as with two layers up and two down, or unevenly, as with one spin in four, lies closer to parallel spins, at +14.5 meV per Co with the full k-points, but isn't counted as the best other state. The list leaves out further states, from +96 up."]}}